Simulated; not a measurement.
{"formula": "CoMnGaSe4", "space_group": "P4_122", "property": "band gap", "method": {"name": "HSE06, without phonons or spin–orbit coupling", "program": "dft", "known_error": "In our tests on 44 magnetic insulators of 3d metals, HSE06 missed the measured gap, mostly an edge of absorption, by 0.7 eV on average, and was usually too wide."}, "notes": ["The least direct gap is taken within one spin.", "HSE06's band edges were sought on its k-mesh, at points where the ground state's bands lie at or near their edges, and where its own levels pointed to a narrower gap. So a place that symmetry doesn't fix is usually taken from those bands, and is only rough.", "HSE06 can open a false gap in a magnetic chalcogenide, pnictide or intermetallic compound of V, Cr, Fe, Co or Ni that is really a metal, or make a real gap far too wide: in one of our tests three times the measured one.", "Coordinates of k are in the reciprocal axes of the conventional cell.", "The remaining notes are on the crystal's structure and ground state.", "r²SCAN can give a metal moments that are too large, or that the real one lacks, and can choose the wrong order."], "caution": "The crystal's structure or ground state is in some doubt; see the notes after the results.", "structure": {"cell": {"a": 7.467, "c": 10.321}, "sites": [["Co", "4a", 0, 0.2434, 0], ["Mn", "4b", 0.5, 0.255, 0], ["Ga", "4c", 0.2404, 0.2404, 0.375], ["Se", "8d", 0.0243, 0.2365, 0.7666], ["Se", "8d", 0.2338, 0.4791, 1.0025]], "relaxed_in": "r²SCAN", "starting_structure": "a calculated one from the Open Quantum Materials Database"}, "values": {"band_gap_eV": 0.24, "gap_type": "indirect, but nearly direct", "valence_top_at": "Γ", "conduction_bottom_at": "near k = (0, 0, 0.31)", "least_direct_gap_eV": 0.26, "least_direct_gap_at": "near k = (0, 0, 0.3)"}, "ground_state": {"method": "r²SCAN", "program": "dft", "energy_above_hull_meV_per_atom": 67, "band_gap_eV": 0.0, "magnetic_order": "ferromagnetic"}, "notes_on_the_results": {"notes": ["At their nearest, the two edges' k-points lie 0.19 Å⁻¹ apart.", "Both edges belong to the majority spin.", "The remaining notes are on the crystal's structure and ground state.", "The ground state's bands, in r²SCAN, touch or overlap only slightly, and that functional can close a real gap."]}, "run_times": {"this_property": ["HSE06 single point with band energies, 5 runs (28 atoms, 18 k-points, spin-polarised): from 5.2 min (bands at 8 k-points) to 7.0 min (bands at 10 k-points) on 32 vCPUs (Intel Xeon), summing to 30 min.", "PBEsol+U single point, 6 runs (28 atoms, 4 k-points, spin-polarised): 28 to 40 s each on 4 vCPUs (Intel Xeon), summing to 3.3 min.", "PBEsol+U search for the lowest filling of the orbitals (28 atoms, 4 k-points, spin-polarised, light settings): 2.6 min on 4 vCPUs (Intel Xeon).", "Together these used 17 vCPU-hours."]}}